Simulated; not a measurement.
{"formula": "CaLaCuSn", "space_group": "F-43m", "property": "Bader charges", "method": {"name": "r²SCAN, with Bader's analysis of the density", "program": "our DFT code", "known_error": "In our tests on over 100 crystals, our DFT code's and VASP's mean charges of an element differed by 0.01 e in the median, and by about 0.3 e at most, in perchlorates, where our DFT code's match a calculation with all the electrons."}, "notes": ["A Bader charge is not an oxidation state: in a salt it's usually smaller, and in an alloy it also counts how the atoms share the space.", "Our own script averages the atoms' charges, and gives any maximum of the density on a bond between two like atoms of a non-metal or metalloid to those atoms.", "Electrons between the atoms, as in an electride, count as an atom's unless the density has a maximum there.", "The values leave out spin–orbit coupling."], "values": {"mean_charges_e": {"Ca": 1.34, "La": 1.32, "Cu": -0.94, "Sn": -1.72}, "mean_basin_volumes_Å3": {"Ca": 15.1, "La": 25.1, "Cu": 27.4, "Sn": 40.3}}, "structure": {"cell": {"a": 7.556}, "sites": [["Ca", "4a", 0, 0, 0], ["La", "4b", 0.5, 0.5, 0.5], ["Cu", "4c", 0.25, 0.25, 0.25], ["Sn", "4d", 0.75, 0.75, 0.75]], "relaxed_in": "r²SCAN", "starting_structure": "a calculated one from the Alexandria database"}, "ground_state": {"method": "r²SCAN", "program": "our DFT code", "energy_above_hull_meV_per_atom": 132, "magnetic_order": "none"}, "run_times": {"this_property": ["Our DFT code, r²SCAN single point with Bader charges (4 atoms, 2,000 k-points): 22 s on 4 vCPUs (Intel Xeon)."]}}